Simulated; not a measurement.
{"formula": "NpTi2O6", "space_group": "C2/m", "property": "effective masses", "method": {"name": "r²SCAN without spin–orbit coupling or phonons, as the bare bands' conductivity masses, averaged over each edge's carriers at 300 K", "program": "The DFT code and BoltzTraP2 26.3.1"}, "notes": ["A carrier's mass is the harmonic mean over directions.", "The distance to the next band is the least at one k-point, among the states within 0.1 eV of the edge.", "The masses are averaged over magnetic domains.", "The moments are held in their order, which a real crystal may have lost at 300 K. Another order, even of nearly the same energy, can halve or double a heavy mass.", "Values are capped at 50 mₑ. A heavier mass is only rough, and the interpolation's noise can make it far too light.", "The magnetic cell is 4 times as large as the crystal's primitive cell. That folds the bands, so the next band can be the same one, brought from another wavevector.", "In reality an actinide's 5f bands are much changed by spin–orbit coupling and by correlation, which are left out, so the figures for any edge that is made of them are only a rough guide.", "The remaining notes are on the crystal's structure and ground state.", "A partly filled 5f shell has several states in r²SCAN, and a calculation can end in one that is up to 0.1 eV per atom above the lowest, with another gap and another ranking of the magnetic orders.", "The ground state's moments on neptunium are the spins alone, without the orbital moments that spin–orbit coupling brings. The real moments on neptunium, and their order, may be quite different, or they may vanish.", "r²SCAN puts the filled 5f levels of neptunium too high and the empty ones too low, so the real gap may be much wider than r²SCAN's, as it was by 1.5 to 2 eV in our tests of three dioxides.", "r²SCAN can choose the wrong magnetic order, or give one to a crystal that really has none."], "caution": "Some of these results are doubtful; see the notes after them.", "structure": {"cell": {"a": 9.836, "b": 3.754, "c": 6.896, "beta": 118.96}, "sites": [["Np", "2a", 0, 0, 0], ["Ti", "4i", 0.1774, 0, 0.6118], ["O", "4i", 0.0227, 0, 0.6925], ["O", "4i", 0.2783, 0, 0.4024], ["O", "4i", 0.3485, 0, 0.8978]], "relaxed_in": "r²SCAN", "starting_structure": "a calculated one, made by putting other elements into a structure from the Materials Project or the Crystallography Open Database and relaxing it with the learned potential PET-OMat"}, "values": {"electron_mass_mₑ": 14, "electron_masses_by_direction_mₑ": {"at 4° from c": 5.6, "along b": 50, "at 4° from the normal to the bc plane": "over 50"}, "electron_density_of_states_mass_mₑ": 9.4, "effective_density_of_conduction_states_at_300_K_per_cm3": 7.2e+20, "distance_to_the_next_conduction_band_of_its_spin_eV": 0.01, "hole_mass_mₑ": 37, "hole_masses_by_direction_mₑ": {"at 13° from c": 18, "at 13° from the normal to the bc plane": 45, "along b": "over 50"}, "hole_density_of_states_mass_mₑ": 16, "effective_density_of_valence_states_at_300_K_per_cm3": 1.6e+21, "distance_to_the_next_valence_band_of_its_spin_eV": 0.02}, "ground_state": {"method": "r²SCAN", "program": "dft", "energy_above_hull_meV_per_atom": 0, "magnetic_order": "antiferromagnetic"}, "notes_on_the_results": {"notes": ["Electrons: 5.62 mₑ at 4° from c, 49.7 along b and 65 at 4° from the normal to the bc plane, with a harmonic mean of 14.1. Their density-of-states mass, with all bands and valleys, is 9.37 mₑ. At the edge's own wavevector, the next band of its spin lies 0.14 eV higher. Among the states within 0.1 eV of the edge, that vertical distance falls to about 0.01 eV.", "Holes: 18.4 mₑ at 13° from c, 44.9 at 13° from the normal to the bc plane and 180 along b, with a harmonic mean of 36.5. Their density-of-states mass, with all bands and valleys, is 16.2 mₑ. At the edge's own wavevector, the next band of its spin lies 0.10 eV lower. Among the states within 0.1 eV of the edge, that vertical distance falls to about 0.02 eV.", "The gap of these bands, 1.37 eV, is well under HSE06's, 3.43, so their edges may be other states than the real ones, or have other shapes.", "The remaining notes are on the crystal's structure and ground state.", "Learned potentials relaxed some other structures of this formula and put them higher, and DFT didn't calculate them, so one may still be lower."], "on_the_method": {"known_error": "We have no test on magnets or on bands as narrow as its electrons' and holes', whose masses depend strongly on the functional, and whose real carriers often hop as small polarons."}}, "run_times": {"this_property": ["r²SCAN single point with band energies, 5 runs (36 atoms, 112 k-points, spin-polarised): from 12 min (bands at 71 k-points) to 20 min (bands at 1 k-point) on 32 vCPUs, summing to 80 min.", "BoltzTraP2, band interpolation and Boltzmann transport (36 atoms, 26 bands, 334 irreducible k-points): 5 s on 4 vCPUs (AMD EPYC).", "Together these used 42 vCPU-hours."]}}